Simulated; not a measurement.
{"formula": "PdCrO2", "space_group": "R-3m", "property": "magnetic ground state among collinear orders", "method": {"name": "r²SCAN+U (U = 1 eV on Cr)", "program": "dft", "known_error": "On oxides and halides with a U in our tests, it told rightly whether a magnet has a net moment or is an antiferromagnet in 158 of 184, missed measured ordered moments by 0.3 μB on average, and gave an order to 10 of 11 that really have none. Its competing phases and elements may have used one too. Put on one zero, their energies agreed within 0.13 meV per atom in nine of ten, but about one magnetic run in fifty ended in another state."}, "notes": ["The moments are spins alone, and a site's is that within a sphere whose radius is about 0.4 of its atom's shortest bond."], "caution": "Some of these results are doubtful; see the notes after them.", "structure": {"cell": {"a": 2.929, "c": 18.145}, "sites": [["Pd", "3a", 0, 0, 0], ["Cr", "3b", 0, 0, 0.5], ["O", "6c", 0, 0, 0.1106]], "relaxed_in": "r²SCAN+U (U = 1 eV on Cr)", "starting_structure": "a calculated one from the Materials Project"}, "values": {"magnetic_order": "antiferromagnetic", "kind_of_order_is_decided_in_this_method": true, "net_moment_μB_per_formula_unit": 0.0, "site_moments_μB": {"Cr": [2.39, -2.39]}, "list_of_orders": [{"order": "the ground state's order (spins opposed in 2/3 of the Cr–Cr pairs at 2.95 Å, 1/3 at 5.11 Å and 1/3 at 6.25 Å)", "energy_meV_per_magnetic_atom": -13.2}, {"order": "spins opposed in 2/3 of the Cr–Cr pairs at 2.95 Å, 1/3 at 5.11 Å and 2/3 at 6.25 Å", "energy_meV_per_magnetic_atom": -12.5}, {"order": "spins opposed in 1/3 of the Cr–Cr pairs at 2.95 Å, 2/3 at 5.11 Å and 1/6 at 6.25 Å", "energy_meV_per_magnetic_atom": -7.9}, {"order": "spins opposed in 2/3 of the Cr–Cr pairs at 2.95 Å, 2/3 at 5.11 Å and 1/3 at 6.25 Å", "energy_meV_per_magnetic_atom": -7.9}, {"order": "parallel spins", "energy_meV_per_magnetic_atom": 0}]}, "measured": ["The measured magnetic order is antiferromagnetic, in a commensurate 120° pattern, at 2 K, by neutron diffraction, on a single crystal (Takatsu et al., arXiv:1403.2804, 2014).", "The measured ordered moment of its Cr atoms is 2.2 μB, at 2 K, by neutron diffraction, on a single crystal (Takatsu et al., arXiv:1403.2804, 2014).", "A real order can be non-collinear, or repeat over a longer distance than any of the few arrangements that are calculated.", "An ordered moment that is measured by neutrons includes the orbital part, and in an antiferromagnet is lowered by zero-point fluctuations of the spins, while a calculated one is the spin within a sphere."], "ground_state": {"method": "r²SCAN+U", "program": "dft", "energy_above_hull_meV_per_atom": 0}, "notes_on_the_results": {"notes": ["By their coarse meshes of k-points, the list's energies can be several meV off.", "Spins are opposed in 2/3 of the Cr–Cr pairs at 2.93 Å. The spins form (110) layers 1.5 Å apart, two up and two down.", "This is the lowest state found from 11 collinear starts. The list's distances and energies, per Cr, are from rougher runs with fewer k-points, on the structure relaxed from parallel spins. With the two compared states relaxed and with the full k-points, this state lies 21 meV per Cr below parallel spins. The list leaves out further states, from −5.7 up.", "By our own fit to the orders' energies, the Cr–Cr pairs at 2.95 Å favour opposed spins, yet this order has 1/3 of them parallel. So a non-collinear order, which this search leaves out, may be lower on the undistorted crystal, although this order's distortion can make up for that.", "In its magnetic order, a distortion strains the crystal by up to 0.4% and shifts atoms by up to 0.02 Å, which is averaged out in the structure that is given.", "The electrons with a U may settle in several states, and this is the lowest that a search found in this cell.", "The crystal comes out as a metal with its U, which suits insulators: a U favours moments, and an order of charges or orbitals that would open a gap can be missed."]}}